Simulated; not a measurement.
{"title": "CHF₃ breaking the last Si–N back bond of (*N)SiF₃, on amorphous Si₃N₄ with 4.3 F and 4.3 NH per nm² (after 2 HF), at site 1", "sort": "cleavage of the last back bond", "process": "chemical etching, by neutral molecules or atoms in a vacuum, with no ions, light or solvent", "equation": "(*N)SiF₃ + CHF₃(g) → *N(CHF₂) + SiF₄(g)", "notation": "A star marks an atom that is bound to the rest of the solid, a dot a dangling bond, and (g) one molecule or atom in the gas.", "surface": "amorphous Si₃N₄ with 4.3 F and 4.3 NH per nm². The surface had already been through (*N)₃SiF + HF(g) → (*N)₂SiF₂ + *NH. Then came (*N)₂SiF₂ + HF(g) → (*N)SiF₃ + *NH. Each earlier step gave the lowest such product that a search found, whatever its barrier. The values are those of this slab's site 1 alone, and a glass's other sites can differ widely, even with the same formula.", "molecules": ["CHF₃, trifluoromethane"], "series": [{"series": "A molecule breaks one of a surface atom's bonds (the proton's relay: none; the surface: amorphous Si₃N₄ with 4.3 F and 4.3 NH per nm²; the site: 1; the bond: to *N (a back bond); the atom's end groups: F₃; the atom's bonds to the solid: 1; the earlier steps: 2 × HF)", "what_changes": "the etchant", "here": "CHF₃"}, {"series": "A molecule breaks one of a surface atom's bonds (the etchant: CHF₃; the proton's relay: none; the atom's end groups: F₃; the atom's bonds to the solid: 1; the earlier steps: 2 × HF; the kind of bond: one to the solid)", "what_changes": "the surface and its site", "here": "amorphous Si₃N₄ with 4.3 F and 4.3 NH per nm²; site 1; (*N)SiF₃; bond to *N (a back bond)"}, {"series": "A molecule breaks one of a surface atom's bonds (the etchant: CHF₃; the proton's relay: none; the surface: amorphous Si₃N₄ with 4.3 F and 4.3 NH per nm²; the site: 1; the atom's end groups at first: F; the kind of bond: one to the solid; the earlier steps' gas: HF)", "what_changes": "the number of earlier steps on that atom", "here": "2, (*N)SiF₃, bond to *N (a back bond)"}], "method": {"slab": "The slab was cut from a glass that learned NEP potentials quenched from the melt, and that r²SCAN+rVV10 relaxed to zero stress. Its lower part is held, and the cut bonds there are capped with H. The learned PET-MAD-S 1.6 annealed both the glass and the slab's top, and r²SCAN+rVV10 then chose among several forms. For this record DFT relaxed all but the 39 held atoms of the slab's 99 (Si₃₁N₄₁H₂₀F₇), in a periodic cell of 10.73 by 10.87 Å at 87° (1.16 nm²) that is 25 Å high. The cell's sides and the held atoms' places were set beforehand, with our DFT code, another plane-wave PAW code.", "dft": "Plane-wave PAW DFT in VASP 6.6.1, with a cutoff of 500 eV, the Γ point alone, Gaussian smearing of 0.01 eV and a dipole correction. Each gas is one molecule in a box, at the same cutoff. The PAW datasets are VASP's C_GW_new, F_GW_new, H_GW, N_GW_new and Si, whose projectors are applied in real space on slabs. Structures were converged on r²SCAN+rVV10's own forces, to 0.03 eV/Å unless a doubt says otherwise, by our optimiser, in which a learned potential only chooses the next point. Each energy is then a single point from a fresh start, with its total moment held at a whole number. Where a closed shell on a slab had orbitals that polarise easily, or a narrow gap, a start with opposed moments was tried too, and a triplet if that won, if the gap was narrow or, in r²SCAN+rVV10, if one atom had filled and empty levels close together. A molecule with a small gap was tried at other total moments. Other methods began from r²SCAN+rVV10's moments, and on a slab kept an open shell's total. The lowest state is given, and that search can miss a lower one. The values in HSE06-D3(BJ), rev-vdW-DF2 and RPBE are such single points on r²SCAN+rVV10's structures, and not those methods' own minima or saddles. RPBE has no dispersion term, so can put a state that dispersion binds, as it does a large adsorbed molecule, far too high. Short launches in RPBE start each run, seed its spins, and print the charges of r²SCAN+rVV10's orbitals, which they then hold still. Their energies and forces, of which VASP can warn, aren't used. HSE06's exact exchange is on VASP's coarser grid (PRECFOCK = Fast), which by an estimate puts about 1% of such cases off by 0.02 to 0.05 eV, or over 10% of a small value.", "search": "Paths were searched with the potential PET-MAD (PET-MAD-S 1.6, learned from r²SCAN without spin), with D3(BJ) added. From 1 choice of reacting atoms it relaxed 98 poses with the bonds half made, tried to climb from 5 of them to saddles, and drove the bonds from 10 other starts, and found 7 paths, repeats included. 4 of the lowest paths were then tried in DFT. The record gives one that runs downhill from the gas if there is one, and otherwise the lowest, preferring those without side reactions. Each saddle has a negative curvature in DFT, and was followed down on both sides. A lower path, or another reaction altogether, may exist. Any barrier between the gas and the path's start wasn't searched for in DFT. Beside those counts, a second search from 24 new starts, with another learned potential, offered DFT two further paths. The path that is given came from it. The lowest product was also sought by a second search, from new starts.", "zero_point_terms": "They are harmonic, from the vibrations of 12 atoms at and around the reacting bonds, with all the others held. DFT's are from central differences of 0.03 Å, which soften the turning of an X–H, so that a free H₂'s or HF's reads up to about 200i cm⁻¹. "}, "known_errors": ["Where 17 saddles from the same search were set against experiments, mostly for small molecules on silicon and metals, r²SCAN+rVV10's energy from the gas was off by 0.38 eV on average (70% of their mean size), and too low in 16. Against seven measured activation energies of eliminations from silanes, halodisilanes and germanes in the gas, r²SCAN+rVV10 with zero-point terms was off by 0.18 eV on average (8%), and missed our mark on the changes between like reactions (0.28 eV off, or about 100% of their mean size). On those molecules ωB97M-V (7%) and CCSD(T) (5%) met our marks. The highest step of one atom's removal didn't predict the measured activation energies of eight whole etches of Si and SiO₂, and missed our mark. Three of those, all by halogens or their atoms, had a stage for which no path to a stable product was found, and the other five were off by 0.8 eV on average (about 80%). These checks, and any counts of repeated searches, are from calculations in our DFT code, another code. The quickest 26 of 28 steps that were searched afresh in both codes had the same sort of outcome, though in one a search found only a part of the path. Their r²SCAN+rVV10 barriers and other energies differed by a mean 0.018 eV (under 2%), and by at most 0.05 eV but for two reaction energies (0.13 and 0.28 eV), whose searches probably found different products. The other 2 weren't compared.", "In a random 44 steps with a whole barrier, a harder search from another seed moved that by a mean 0.04 eV (3%), and lowered no highest saddle by over 0.05 eV, but in two it found only a barrier 0.3 or 0.5 eV (5 or 48%) higher. Of eight with a partial or stray path, it lowered one by 1.05 eV (75% of those barriers' mean). Of 11 with no barrier, it gave a saddle in one. ", "Energies are electronic ones, extrapolated to no smearing, with no zero-point, thermal or entropy terms and no spin–orbit coupling. They hold for this slab and coverage, and the slab's size wasn't varied for this case.", "A surface that earlier steps prepared may not be in its lowest form. "], "doubts": ["This is one patch of 1.2 nm² of one glass, whose sites differ from each other and from other patches'. Its top has tetrahedra that share an edge, which may be unusually reactive."], "reacting_bonds": {"mechanism_searched": "The reacting Si atom gains F, and the N atom from which it parts gains CHF₂.", "site_and_mechanism": "directly", "bonds_to_form": ["Si71–F102", "N70–C100"], "bonds_to_break": ["F102–C100", "Si71–N70"]}, "outcome": "One saddle was found on the path.", "values": [{"quantity": "barrier", "definition": "The energy of the saddle less that of the adsorbed complex. The path itself starts 0.10 eV above the latter, and no barrier between those two was calculated.", "eV": {"r²SCAN+rVV10": 2.77, "HSE06-D3(BJ)": 3.04, "rev-vdW-DF2": 2.67, "RPBE": 3.02}, "agreement": "The slab's 3 methods with dispersion span 0.37 eV, or 13% of r²SCAN+rVV10's value.", "zero_point_term_to_add_eV": {"r²SCAN+rVV10": -0.08}}, {"quantity": "saddle's energy from the gas", "definition": "The energy of the saddle less that of the reactants apart. It's negative where the saddle lies below the gas's level.", "eV": {"r²SCAN+rVV10": 2.34, "HSE06-D3(BJ)": 2.71, "rev-vdW-DF2": 2.3, "RPBE": 3.13}, "agreement": "The slab's 3 methods with dispersion agree on the sign, and span 0.41 eV, or 18% of r²SCAN+rVV10's value. RPBE, without dispersion, has the same sign as r²SCAN+rVV10.", "zero_point_term_to_add_eV": {"r²SCAN+rVV10": -0.06}}, {"quantity": "reverse barrier", "definition": "The energy of the saddle less that of the path's end.", "eV": {"r²SCAN+rVV10": 3.32, "HSE06-D3(BJ)": 3.5, "rev-vdW-DF2": 3.2, "RPBE": 3.66}, "agreement": "The slab's 3 methods with dispersion span 0.30 eV, or 9% of r²SCAN+rVV10's value.", "zero_point_term_to_add_eV": {"r²SCAN+rVV10": -0.08}}, {"quantity": "largest rise", "definition": "Each method's own largest rise from one state to a later one, between the reactants and the products, among the states that it calculated. In r²SCAN+rVV10 it's from the adsorbed complex to the saddle.", "eV": {"r²SCAN+rVV10": 2.77, "HSE06-D3(BJ)": 3.04, "rev-vdW-DF2": 2.67, "RPBE": 3.13}, "agreement": "The slab's 3 methods with dispersion span 0.37 eV, or 13% of r²SCAN+rVV10's value.", "zero_point_term_to_add_eV": {"r²SCAN+rVV10": -0.08}}, {"quantity": "adsorption energy", "definition": "The energy of the adsorbed complex less that of the reactants apart. It's negative where the gas binds, before it reacts. Only places near the reacting sites were searched.", "eV": {"r²SCAN+rVV10": -0.43, "HSE06-D3(BJ)": -0.34, "rev-vdW-DF2": -0.37, "RPBE": 0.11}, "agreement": "The slab's 3 methods with dispersion agree on the sign, and span 0.09 eV, or 21% of r²SCAN+rVV10's value. RPBE, without dispersion, has the opposite sign to r²SCAN+rVV10.", "zero_point_term_to_add_eV": {"r²SCAN+rVV10": 0.02}}, {"quantity": "reaction energy", "definition": "The energy of the products apart less that of the reactants apart. It's negative where the step releases energy. The surface after was relaxed from this path's end, and may not be in its lowest form.", "eV": {"r²SCAN+rVV10": -0.59, "HSE06-D3(BJ)": -0.44, "rev-vdW-DF2": -0.62, "RPBE": -0.68}, "agreement": "The slab's 3 methods with dispersion agree on the sign, and span 0.18 eV, or 31% of r²SCAN+rVV10's value. RPBE, without dispersion, has the same sign as r²SCAN+rVV10.", "zero_point_term_to_add_eV": {"r²SCAN+rVV10": 0.0}}, {"quantity": "reaction energy before anything leaves", "definition": "The energy of the path's end less that of the reactants apart.", "eV": {"r²SCAN+rVV10": -0.98, "HSE06-D3(BJ)": -0.79, "rev-vdW-DF2": -0.9, "RPBE": -0.53}, "agreement": "The slab's 3 methods with dispersion agree on the sign, and span 0.19 eV, or 19% of r²SCAN+rVV10's value. RPBE, without dispersion, has the same sign as r²SCAN+rVV10.", "zero_point_term_to_add_eV": {"r²SCAN+rVV10": 0.02}}, {"quantity": "desorption energy of what leaves", "definition": "The energy of the products apart less that of the path's end. It includes the surface's relaxation afterwards, and no barrier to it was searched for.", "eV": {"r²SCAN+rVV10": 0.39, "HSE06-D3(BJ)": 0.35, "rev-vdW-DF2": 0.28, "RPBE": -0.15}, "agreement": "The slab's 3 methods with dispersion agree on the sign, and span 0.11 eV, or 28% of r²SCAN+rVV10's value. RPBE, without dispersion, has the opposite sign to r²SCAN+rVV10.", "zero_point_term_to_add_eV": {"r²SCAN+rVV10": -0.02}}], "rate_constants": {"about": "log₁₀ of rates in s⁻¹ over one saddle at one site, by harmonic transition-state theory. Each takes its method's energies, and r²SCAN+rVV10's quantum vibrations of the atoms that the zero-point terms cover, with those under 50 cm⁻¹ raised to that. The spread is that of the methods with dispersion. It isn't the whole error, since tunnelling, other paths, anharmonic motion and the other atoms' entropy are left out. None is given where a barrier is too low for the theory, or from a molecule that the method binds by under 3kT. They haven't been checked against measurements, and aren't rates of growth or etching.", "tables": [{"of": "From the gas over the saddle. It's for a free site and an ideal gas at 1 Torr, and holds while adsorbed molecules mostly desorb again. None is given where they would mostly fill the site.", "rates": [{"celsius": 25, "log10_per_second": {"r²SCAN+rVV10": -38.7, "HSE06-D3(BJ)": -44.9, "rev-vdW-DF2": -38.0, "RPBE": -52.0}, "spread_in_decades": 6.9}, {"celsius": 250, "log10_per_second": {"r²SCAN+rVV10": -21.8, "HSE06-D3(BJ)": -25.3, "rev-vdW-DF2": -21.4, "RPBE": -29.4}, "spread_in_decades": 3.9}, {"celsius": 600, "log10_per_second": {"r²SCAN+rVV10": -12.6, "HSE06-D3(BJ)": -14.7, "rev-vdW-DF2": -12.4, "RPBE": -17.2}, "spread_in_decades": 2.3}]}, {"of": "From the adsorbed complex over the saddle. The molecule can desorb instead, so this doesn't rank gases by how readily they react.", "rates": [{"celsius": 25, "log10_per_second": {"r²SCAN+rVV10": -34.6, "HSE06-D3(BJ)": -39.2, "rev-vdW-DF2": -33.0, "RPBE": null}, "spread_in_decades": 6.2}, {"celsius": 250, "log10_per_second": {"r²SCAN+rVV10": -15.1, "HSE06-D3(BJ)": -17.8, "rev-vdW-DF2": -14.2, "RPBE": null}, "spread_in_decades": 3.6}, {"celsius": 600, "log10_per_second": {"r²SCAN+rVV10": -4.7, "HSE06-D3(BJ)": -6.3, "rev-vdW-DF2": -4.1, "RPBE": null}, "spread_in_decades": 2.2}]}, {"of": "Backwards from the path's end over the saddle. The molecule can desorb instead, so this doesn't rank gases by how readily they react.", "rates": [{"celsius": 25, "log10_per_second": {"r²SCAN+rVV10": -43.5, "HSE06-D3(BJ)": -46.5, "rev-vdW-DF2": -41.5, "RPBE": null}, "spread_in_decades": 5.0}, {"celsius": 250, "log10_per_second": {"r²SCAN+rVV10": -20.0, "HSE06-D3(BJ)": -21.7, "rev-vdW-DF2": -18.8, "RPBE": null}, "spread_in_decades": 2.9}, {"celsius": 600, "log10_per_second": {"r²SCAN+rVV10": -7.4, "HSE06-D3(BJ)": -8.4, "rev-vdW-DF2": -6.7, "RPBE": null}, "spread_in_decades": 1.7}]}]}, "notes": ["A separate search over sites and conformers found no product of this equation alone that lies more than 0.05 eV below this path's."], "states": {"about": "All of these are r²SCAN+rVV10's, unless a key names another method. An atom's number is its place in the cell, and a bonded neighbour is any atom within about 1.3 times the sum of the covalent radii, which at a saddle can be a mere contact. Energies count from the surface before the step, with any arriving gas far away. An imaginary wavenumber is from DFT's curvature along a direction that the optimiser's model gave, so its size is roughly a lower limit. Stiff vibrations are the harmonic ones above 1300 cm⁻¹, of the atoms around the reacting bonds alone. A slab's gap and edges are those of the whole thin slab at its k-points, surface states and underside included, so they aren't the material's own. Where a molecule has no bound empty level, its LUMO is a state of its box. The dipole is the whole cell's, and is positive where its positive end is on top. Bader's charges are from VASP's smooth valence density, in basins that critic2 found, and in tests lay up to 0.23 e from those of our DFT code (about 6% of Si's, and 10% of H's). ", "in_order": [{"state": "the surface before the step", "is": "a minimum", "lengths_Å": {"Si71–N70": 1.67}, "bonded_neighbours_Å": {"N70": "Si71 1.67, Si69 1.72, Si60 1.77", "Si71": "F95 1.57, F98 1.58, F96 1.58, N70 1.67"}, "bader_charges_e": {"N70": -2.32, "Si71": 3.25}, "gap_eV": {"r²SCAN+rVV10": 4.21, "HSE06-D3(BJ)": 5.08}, "band_edges_from_the_vacuum_eV": {"r²SCAN+rVV10": {"highest_filled": -6.19, "lowest_empty": -1.97}, "HSE06-D3(BJ)": {"highest_filled": -6.86, "lowest_empty": -1.79}}, "dipole_e_Å": -0.58}, {"state": "the arriving gas", "is": "a molecule of CHF₃", "lengths_Å": {"F102–C100": 1.34}, "stiff_vibrations_per_cm": [1368, 1372, 3106], "bonded_neighbours_Å": {"C100": "H101 1.09, F102 1.34, F104 1.34, F103 1.34", "F102": "C100 1.34"}, "bader_charges_e": {"C100": 1.88, "F102": -0.67}, "homo_lumo_gap_eV": {"r²SCAN+rVV10": 9.81, "HSE06-D3(BJ)": 10.62}}, {"state": "the adsorbed complex", "is": "a minimum off the path, the lowest that was found with the gas whole, which may lie at another site", "energy_eV": -0.43, "lengths_Å": {"F102–C100": 1.35, "H101–F93": 2.22, "F103–H86": 2.42}, "stiff_vibrations_per_cm": [1364, 1379, 3146], "bonded_neighbours_Å": {"H86": "N54 1.02", "F93": "Si63 1.62", "C100": "H101 1.09, F104 1.33, F103 1.35, F102 1.35", "H101": "C100 1.09", "F102": "C100 1.35", "F103": "C100 1.35"}, "bader_charges_e": {"H86": 0.49, "F93": -0.87, "C100": 1.82, "H101": 0.19, "F102": -0.68, "F103": -0.68, "sum over the atoms from the gas": -0.02}, "gap_eV": {"r²SCAN+rVV10": 4.22, "HSE06-D3(BJ)": 5.1}, "dipole_e_Å": -0.61}, {"state": "the path's start", "is": "a minimum", "energy_eV": -0.33, "lengths_Å": {"Si71–F102": 3.32, "N70–C100": 4.69, "F102–C100": 1.35, "Si71–N70": 1.67}}, {"state": "the saddle", "is": "a saddle", "energy_eV": 2.34, "lengths_Å": {"Si71–F102": 1.67, "N70–C100": 2.6, "F102–C100": 2.79, "Si71–N70": 1.8}, "angles_deg": {"C100–F102–Si71": 84, "N70–Si71–F102": 87, "F102–C100–N70": 53, "Si71–N70–C100": 88}, "stiff_vibrations_per_cm": [1344, 1503, 2404], "bonded_neighbours_Å": {"N70": "Si69 1.72, Si60 1.76, Si71 1.80", "Si71": "F95 1.60, F98 1.63, F102 1.67, F96 1.67, N70 1.80", "C100": "H101 1.14, F103 1.26, F104 1.27", "F102": "Si71 1.67"}, "bader_charges_e": {"N70": -2.16, "Si71": 3.28, "C100": 1.49, "F102": -0.86}, "gap_eV": {"r²SCAN+rVV10": 1.32, "HSE06-D3(BJ)": 2.29}, "dipole_e_Å": -0.81}, {"state": "the path's end", "is": "a minimum", "energy_eV": -0.98, "lengths_Å": {"Si71–F102": 1.56, "N70–C100": 1.39, "F102–C100": 5.45, "Si71–N70": 5.82}, "stiff_vibrations_per_cm": [1330, 1394, 3083], "bonded_neighbours_Å": {"N70": "C100 1.39, Si69 1.72, Si60 1.78", "Si71": "F102 1.56, F95 1.56, F98 1.56, F96 1.57", "C100": "H101 1.09, F104 1.38, F103 1.39, N70 1.39", "F102": "Si71 1.56"}, "bader_charges_e": {"N70": -1.95, "Si71": 3.3, "C100": 1.58, "F102": -0.82}, "gap_eV": {"r²SCAN+rVV10": 4.23, "HSE06-D3(BJ)": 5.09}, "dipole_e_Å": -0.5}, {"state": "the surface after the step", "is": "a minimum", "lengths_Å": {"N70–C100": 1.39}, "stiff_vibrations_per_cm": [1329, 1396, 3086], "bonded_neighbours_Å": {"N70": "C100 1.39, Si69 1.72, Si60 1.78", "C100": "H101 1.09, N70 1.39, F104 1.39, F103 1.39"}, "bader_charges_e": {"N70": -1.95, "C100": 1.57}, "gap_eV": {"r²SCAN+rVV10": 4.24, "HSE06-D3(BJ)": 5.07}, "band_edges_from_the_vacuum_eV": {"r²SCAN+rVV10": {"highest_filled": -5.98, "lowest_empty": -1.74}, "HSE06-D3(BJ)": {"highest_filled": -6.67, "lowest_empty": -1.6}}, "dipole_e_Å": -0.45}, {"state": "the leaving gas", "is": "a molecule of SiF₄", "lengths_Å": {"Si71–F102": 1.56}, "bonded_neighbours_Å": {"Si71": "F98 1.56, F96 1.56, F95 1.56, F102 1.56", "F102": "Si71 1.56"}, "bader_charges_e": {"Si71": 3.3, "F102": -0.82}, "homo_lumo_gap_eV": {"r²SCAN+rVV10": 10.5, "HSE06-D3(BJ)": 11.51}}]}, "structures": {"about": "Positions in Å of the reacting groups and the atoms that hold them, with the vacuum along +z. The minima and saddles are r²SCAN+rVV10's. The slab is periodic in its plane, so two bonded atoms may be printed a cell apart.", "the path's start": "Si60 4.49 10.63 12.25; Si69 2.21 9.28 12.90; N70 3.30 10.45 13.54; Si71 3.00 11.21 15.00; F95 3.06 10.24 16.24; F96 1.58 11.90 15.04; F98 4.05 12.36 15.24; C100 6.99 9.39 16.23; H101 6.83 8.31 16.25; F102 6.06 9.98 15.44; F103 8.19 9.68 15.73; F104 6.89 9.92 17.45", "the saddle": "Si60 4.41 10.64 12.32; Si69 2.17 9.28 12.95; N70 3.26 10.42 13.63; Si71 2.94 11.45 15.07; F95 2.67 10.55 16.37; F96 1.32 11.53 14.65; F98 2.90 13.07 15.29; C100 4.44 8.74 15.21; H101 4.91 8.85 14.18; F102 4.59 11.52 15.29; F103 5.00 9.15 16.27; F104 3.48 7.93 15.45", "the path's end": "Si60 4.51 10.63 12.23; Si69 2.20 9.31 12.90; N70 3.28 10.50 13.50; Si71 0.67 14.96 16.18; F95 -0.11 14.44 17.43; F96 1.03 13.73 15.28; F98 -0.23 16.01 15.44; C100 3.50 10.74 14.85; H101 2.75 10.32 15.52; F102 1.99 15.66 16.66; F103 4.75 10.29 15.26; F104 3.55 12.10 15.10"}, "run_times": ["search for the lowest product with the learned potential PET-MAD and D3(BJ), 3 runs (97 to 104 atoms): 363 to 460 s each on 16 vCPUs (AMD EPYC, Intel Xeon).", "r²SCAN+rVV10 relaxation in VASP, with the learned potential PET-MAD choosing the steps, 2 runs (95 to 97 atoms): 328 to 342 s each on 16 vCPUs (AMD EPYC).", "r²SCAN+rVV10 single point in VASP, after a rough start in RPBE, 16 runs (95 to 104 atoms): 145 to 576 s each on 32 vCPUs (AMD EPYC, Intel Xeon).", "r²SCAN+rVV10 relaxation of a molecule in VASP, with the learned potential PET-MAD choosing the steps, 4 runs (2 to 5 atoms): 103 to 305 s each on 8 vCPUs (AMD EPYC).", "r²SCAN+rVV10 single point of a molecule in VASP, after a rough start in RPBE, 4 runs (2 to 5 atoms): 82 to 122 s each on 8 vCPUs (AMD EPYC).", "r²SCAN+rVV10 relaxation in VASP, with the learned potential PET-MAD choosing the steps, 11 runs (97 to 104 atoms): 210 to 912 s each on 32 vCPUs (AMD EPYC, Intel Xeon).", "relaxations with the learned potential PET-MAD and D3(BJ) (99 atoms): 523 s on 8 vCPUs (AMD EPYC).", "search for the step's paths with the learned potential PET-MAD and D3(BJ) (104 atoms): 4,577 s on 16 vCPUs (AMD EPYC).", "starts for a second search with the learned potential PET-MAD and D3(BJ) (104 atoms): 778 s on 8 vCPUs (AMD EPYC).", "searches for saddles and their ends with a learned potential, and not DFT (104 atoms): 160 s on one shared H100.", "single points on a second search's paths with the learned potential PET-MAD and D3(BJ) (104 atoms): 216 s on 4 vCPUs (AMD EPYC).", "r²SCAN+rVV10 search for saddles and their ends in VASP, with the learned potential PET-MAD choosing the steps (104 atoms): 26,049 s on 32 vCPUs (AMD EPYC).", "first guesses at the step's saddles with the learned potential PET-MAD and D3(BJ) (104 atoms): 408 s on 16 vCPUs (AMD EPYC).", "relaxations with a learned potential, and not DFT (99 atoms): 46 s on one shared H100.", "checks of the proposed structures with the learned potential PET-MAD and D3(BJ) (104 atoms): 58 s on 8 vCPUs (Intel Xeon).", "rev-vdW-DF2 single point of a molecule in VASP, after a rough start in RPBE, 2 runs (5 atoms): 32 to 44 s each on 8 vCPUs (AMD EPYC, Intel Xeon).", "RPBE single point of a molecule in VASP, after a rough start in RPBE, 2 runs (5 atoms): 15 to 19 s each on 8 vCPUs (AMD EPYC, Intel Xeon).", "HSE06-D3(BJ) single point of a molecule in VASP, after a rough start in RPBE, 2 runs (5 atoms): 27 to 35 s each on 8 vCPUs (AMD EPYC, Intel Xeon).", "rev-vdW-DF2 single point in VASP, after a rough start in RPBE, 5 runs (99 to 104 atoms): 114 to 365 s each on 16 vCPUs (AMD EPYC, Intel Xeon).", "RPBE single point in VASP, after a rough start in RPBE, 5 runs (99 to 104 atoms): 106 to 311 s each on 16 vCPUs (AMD EPYC, Intel Xeon).", "HSE06-D3(BJ) single point in VASP, after a rough start in RPBE, 5 runs (99 to 104 atoms): 156 to 315 s each on 32 vCPUs (AMD EPYC).", "r²SCAN+rVV10 force constants by finite differences in VASP, 5 runs (99 to 104 atoms): 2,019 to 6,199 s each on 32 vCPUs (AMD EPYC).", "r²SCAN+rVV10 force constants by finite differences in VASP, 2 runs (5 atoms): 644 to 660 s each on 8 vCPUs (AMD EPYC)."]}